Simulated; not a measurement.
{"formula": "PuF5", "space_group": "I4/m", "property": "magnetic ground state among collinear orders", "method": {"name": "r²SCAN+rVV10", "program": "dft", "known_error": "On compounds of Ce, Yb and the actinides in our tests, it told rightly whether a magnet has a net moment or is an antiferromagnet in 29 of 41, and gave moments to 30 of 43 that have no magnetic order."}, "notes": ["The moments are spins alone, and a site's is that within a sphere whose radius is about 0.4 of its atom's shortest bond.", "The values with spin–orbit coupling rest on a further run, with no atom moved and the spins started along c. All the others leave it out. A small change in an actinide's spin doesn't show that the coupling matters little.", "A partly filled 5f shell has several states in r²SCAN, and a calculation can end in one that is up to 0.1 eV per atom above the lowest, with another gap and another ranking of the magnetic orders.", "The moments on plutonium are the spins alone, without the orbital moment, which opposes the spin and is usually as large or larger. The real moments on plutonium, and their order, may be quite different, or they may vanish.", "r²SCAN puts the filled 5f levels of plutonium too high and the empty ones too low, so the real gap may be much wider than r²SCAN's, as it was by 1.5 to 2 eV in our tests of three dioxides."], "caution": "Some of these results are doubtful; see the notes after them.", "structure": {"cell": {"a": 6.314, "c": 4.419}, "sites": [["Pu", "2a", 0, 0, 0], ["F", "2b", 0, 0, 0.5], ["F", "8h", 0.1104, 0.2974, 0]], "relaxed_in": "r²SCAN+rVV10", "starting_structure": "a calculated one, made by putting other elements into a structure from the Materials Project or the Crystallography Open Database and relaxing it with the learned potential PET-OMat"}, "values": {"magnetic_order": "antiferromagnetic", "kind_of_order_is_decided_in_this_method": true, "net_moment_μB_per_formula_unit": 0.0, "site_moments_μB": {"Pu": [2.63, -2.63]}, "with_spin_orbit": {"sizes_of_spin_moments_μB": {"Pu": 2.47}}, "without_it_on_the_same_k_points": {"sizes_of_spin_moments_μB": {"Pu": 2.63}}, "list_of_orders": [{"order": "the ground state's order (spins opposed in all of the Pu–Pu pairs at 4.42 Å, half at 4.98 Å and half at 6.31 Å)", "energy_meV_per_magnetic_atom": -3.5}, {"order": "spins opposed in all of the Pu–Pu pairs at 4.42 Å, half at 4.98 Å and all at 6.31 Å", "energy_meV_per_magnetic_atom": -3.5}, {"order": "spins opposed in all of the Pu–Pu pairs at 4.42 Å, half at 4.98 Å and none at 6.31 Å", "energy_meV_per_magnetic_atom": -3.5}, {"order": "parallel spins", "energy_meV_per_magnetic_atom": 0}]}, "ground_state": {"method": "r²SCAN+rVV10", "program": "dft", "energy_above_hull_meV_per_atom": 2}, "notes_on_the_results": {"notes": ["By their coarse meshes of k-points, the list's energies can be several meV off.", "Spins are opposed in all of the Pu–Pu pairs at 4.42 Å and in half at 4.98 Å. The spins form alternating (101) layers, 3.6 Å apart. The pairs that F bridges at over 140° are Pu–F–Pu at 4.42 Å (180°), all opposed.", "This is the lowest state found from 11 collinear starts. The list's distances and energies, per Pu, are from rougher runs with fewer k-points, on the structure relaxed from parallel spins. With the two compared states relaxed and with the full k-points, this state lies 3.5 meV per Pu below parallel spins. The list leaves out further states, from +0.3 up."]}}